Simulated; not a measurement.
{"formula": "NiNb2O6", "space_group": "C2/m", "property": "refractive index and optical absorption", "method": {"name": "r²SCAN+U by independent particles, moved to HSE06's gap, without excitons, local fields, phonons or spin–orbit coupling", "program": "dft", "known_error": "We have no test on magnets, and in our tests on 54 other crystals with direct gaps over 1.2 eV, it missed the refractive index measured below the gap by 3% on average."}, "notes": ["In a magnet one shift for all transitions is crude, and those within an ion's own shell, which colour many such crystals, are missing.", "The onsets share the error of HSE06's gap. In our tests on 44 magnetic insulators of 3d metals, HSE06 missed the measured gap, mostly an edge of absorption, by 0.7 eV on average, and was usually too wide.", "The remaining notes are on the crystal's structure and ground state.", "In our tests on oxides of divalent Mn or Ni, the gap in r²SCAN with a U was mostly too narrow, by up to 1.8 eV.", "r²SCAN+U can choose the wrong magnetic order, or give one to a crystal that really has none."], "structure": {"cell": {"a": 9.07, "b": 6.591, "c": 7.371, "beta": 112.35}, "sites": [["Ni", "4i", 0.3407, 0, 0.8377], ["Nb", "2a", 0, 0, 0], ["Nb", "2c", 0, 0, 0.5], ["Nb", "4i", 0.3457, 0, 0.3155], ["O", "4g", 0, 0.2908, 0], ["O", "4i", 0.1057, 0, 0.3011], ["O", "4i", 0.2332, 0, 0.0396], ["O", "4i", 0.4327, 0, 0.6236], ["O", "8j", 0.1571, 0.2003, 0.6593]], "relaxed_in": "r²SCAN+U (U = 2.4 eV on Ni)", "starting_structure": "a calculated one from the Materials Project"}, "values": {"refractive_index_at_long_wavelengths": 2.35, "electronic_permittivity": 5.54, "refractive_index_at_589_nm": 2.46, "refractive_index_at_589_nm_by_polarisation": {"at 24° from c": 2.26, "at 47° from a": 2.51, "along b": 2.6}, "birefringence_at_long_wavelengths": 0.284, "birefringence_at_589_nm": 0.332, "abbe_number": 16, "onset_of_direct_absorption_at_1_per_μm_eV": 3.44, "onset_above_band_gap_eV": 0.4, "onset_of_direct_absorption_at_10_per_μm_eV": 3.88, "direct_absorption_at_589_nm_per_μm": 0, "efficiency_of_an_ideal_solar_cell_0.5_μm_thick_by_direct_absorption_percent": 1.3}, "ground_state": {"method": "r²SCAN+U", "program": "dft", "energy_above_hull_meV_per_atom": 65, "magnetic_order": "antiferromagnetic"}, "notes_on_the_results": {"notes": ["Every transition is moved up by 0.91 eV, which makes the least direct gap 3.35 eV, as in HSE06. The band gap in HSE06 is 3.04 eV, and without phonons nothing is absorbed between the two.", "The transition across r²SCAN+U's least direct gap, at Γ, is forbidden or nearly so: its Kane energy 2|p|²/m is under 0.01 eV. The first transition at that point whose mean Kane energy is 1 eV or more lies 1.35 eV higher.", "Some polarisation reaches 1 per μm at 3.42 eV, and at 3.58 eV all of them do, a spread of 0.16 eV. The first polarisation lies at 3° from c and the last perpendicular to the bc plane, 89° apart.", "Up to 10 eV, the mean ε₂, smoothed, has peaks of 6.9 at 4.8 eV and 8.0 at 5.9 eV.", "Sunlight (AM1.5G) offers 1.6 mA/cm² above the band gap of 3.04 eV, of which a film 500 nm thick on a mirror, with no reflection at its front, absorbs 0.5 by direct transitions. With only the radiative loss of a perfect absorber with that gap, a film's efficiency would be 1.3%. With so indirect a gap a real film also absorbs with a phonon's help, as silicon does, and could be far more efficient.", "The remaining notes are on the crystal's structure and ground state.", "The crystal lies 65 meV per atom above another structure of this formula, a measured one (COD 2002316) in space group Pbcn."]}, "run_times": {"this_property": ["HSE06 single point with band energies (18 atoms, 45 k-points, bands at 9 k-points, spin-polarised): 1.7 min on 16 vCPUs (AMD EPYC).", "r²SCAN+U single point with independent-particle optics, 2 runs (18 atoms, 192 k-points, spin-polarised): 91 s (1 k-point for the optics, 55 empty bands) and 18 min (78 empty bands) on 16 vCPUs (AMD EPYC).", "Together these used 5.7 vCPU-hours."]}}